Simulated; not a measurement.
{"formula": "Pd2SbTe2", "space_group": "P6_3/mmc", "property": "relaxed structure and formation energy", "method": {"name": "r²SCAN+rVV10", "program": "dft", "known_error": "On layered crystals in our tests, it missed measured formation enthalpies by 0.08 eV per atom and volumes by 1.9% on average. Its competing phases and elements may have used any of our builds. Put on one zero, their energies agreed within 0.13 meV per atom in nine of ten, but about one magnetic run in fifty ended in another state."}, "notes": ["A learned potential took the relaxation's first steps, and DFT finished it. No distortion of lower symmetry was looked for, except any that an order of spins or orbitals brings, so the crystal may be unstable against one.", "The values with spin–orbit coupling rest on a further run, with no atom moved. All the others leave it out.", "The hull is built from a list of measured and predicted phases of these elements, in the same method. Most of those were relaxed by a learned potential and then loosely by DFT, which in a few left the potential's cell as it was.", "In our tests the cohesive energies of 22 transition metals missed by 0.4 eV per atom on average, and a compound carries its elements' errors in proportion.", "The states at the Fermi level are averaged over about 0.1 eV.", "The formation energy is relative to fcc Pd (ferromagnetic in r²SCAN+rVV10, unlike the real metal; the moments lower that metal by about 10 meV per Pd atom), rhombohedral Sb and trigonal Te.", "Our list of phases has no other structure of this formula, so none was compared."], "structure": {"cell": {"a": 4.098, "c": 15.74}, "sites": [["Pd", "4e", 0, 0, 0.161], ["Sb", "2c", "1/3", "2/3", 0.25], ["Te", "4f", "1/3", "2/3", 0.578]], "relaxed_in": "r²SCAN+rVV10", "before_relaxation": {"source": "a calculated one from the Alexandria database", "space_group": "P6_3/mmc", "cell": {"a": 4.142, "c": 15.916}, "sites": [["Pd", "4e", 0, 0, 0.1606], ["Sb", "2c", "1/3", "2/3", 0.25], ["Te", "4f", "1/3", "2/3", 0.5783]]}}, "values": {"formation_energy_eV_per_atom": -0.391, "energy_above_hull_meV_per_atom": 0, "cohesive_energy_eV_per_atom": 3.73, "band_gap_eV": 0.0, "states_at_fermi_level_per_eV_per_atom": 0.42, "unenhanced_sommerfeld_coefficient_mJ_per_K2_per_mol_of_atoms": 1.0, "density_g_per_cm3": 8.56, "volume_Å3_per_atom": 22.89, "magnetic_order": "none", "formation_energy_with_spin_orbit_eV_per_atom": -0.386, "band_gap_with_spin_orbit_eV": 0.0, "states_at_fermi_level_with_spin_orbit_per_eV_per_atom": 0.43, "dimensions_of_bonding": 2, "is_polar": false, "nearest_neighbours_Å": {"Pd–Te": 2.7, "Pd–Sb": 2.75}, "neighbours": {"Pd": "3 Te at 2.70 Å, 3 Sb at 2.75 Å and 1 Pd at 2.80 Å", "Sb": "6 Pd at 2.75 Å", "Te": "3 Pd at 2.70 Å"}, "lowest_mixture_of_other_formulas": [{"formula": "PdTe2", "space_group": "P-3m1", "share_of_atoms": 0.4, "formation_energy_eV_per_atom": -0.349, "structure_is_from": "the Materials Project"}, {"formula": "PdSbTe", "space_group": "P2_13", "share_of_atoms": 0.4, "formation_energy_eV_per_atom": -0.384, "structure_is_from": "the Materials Project"}, {"formula": "Pd2Sb", "space_group": "Cmc2_1", "share_of_atoms": 0.2, "formation_energy_eV_per_atom": -0.458, "structure_is_from": "the Materials Project"}], "energy_above_that_mixture_meV_per_atom": -6}, "notes_on_the_results": {"notes": ["Through its 3 Te, Pd shares corners with 6 Pd (Pd–Te–Pd 99°). That count leaves out Sb.", "The strongest bonds, judged by their lengths, form layers, and the shortest contact between those is Te–Te at 3.41 Å.", "The relaxed crystal is itself among the listed phases, one built by analogy with a form of Ni₂SbTe₂.", "No lower state came from starting with parallel spins."]}, "run_times": {"relaxation_and_ground_state": ["The learned potential PET-MAD, first guess at the structure, which DFT may not use (10 atoms): 18 s on 4 vCPUs (AMD EPYC).", "r²SCAN+rVV10 single point, 4 runs (10 atoms): from 11 s (243 k-points, light settings) to 17 s (243 k-points, spin-polarised, light settings) on 4 vCPUs (AMD EPYC), summing to 58 s.", "r²SCAN+rVV10 relaxation, 2 runs (10 atoms): 9 s (243 k-points, 7 steps) and 19 s (576 k-points, 4 steps) on 16 vCPUs (AMD EPYC).", "r²SCAN+rVV10 single point with band energies (10 atoms, 300 k-points, bands at 108 k-points): 28 s on 16 vCPUs (Intel Xeon).", "r²SCAN+rVV10 single point with density of states (10 atoms, 98 k-points, 784-point k-mesh for the density of states): 20 s on 4 vCPUs (AMD EPYC).", "r²SCAN+rVV10+SOC single point with density of states (10 atoms, 98 k-points, 784-point k-mesh for the density of states): 21 s on 16 vCPUs (AMD EPYC).", "Together these used 27 vCPU-minutes."]}}